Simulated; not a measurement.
{"formula": "Sr2Bi2O2Te3", "space_group": "C2/m", "property": "vacancy", "of": {"defect": "Bi vacancy", "charge": 0}, "method": {"name": "r²SCAN+rVV10 supercell, relaxed in a fixed cell", "program": "dft", "known_error": "In 25 pure metals the vacancy's energy was 0.3 eV from the measured one on average and up to 1.1 eV off, and five vacancies other than O's in compounds with a gap were 0.2 to 1.1 eV too low; no alloy or metallic compound was checked, and of magnetic compounds only two oxides, whose O vacancies were 0.3 and 0.9 eV too high."}, "notes": ["It is in a supercell of 72 atoms that repeats every 12.9 Å.", "In the compound the chemical potential of Bi is at most its element's, and wherever it is lower, the vacancy costs less by as much.", "Only the neutral defect was calculated, though in a crystal with a gap a charged one may cost less.", "The values leave out spin–orbit coupling.", "The remaining notes are on the crystal's structure and ground state.", "Without spin–orbit coupling, the gap in r²SCAN+rVV10 of a compound of Pb, Bi or Po can be far wider than the real one, as it is in PbTe and Bi₂Te₃.", "With spin–orbit coupling a gap in r²SCAN+rVV10 is usually too narrow, so it needn't be nearer the real one than the gap without."], "caution": "Some of these results are doubtful; see the notes after them.", "values": {"formation_energy_with_its_atom_put_in_its_element_eV": 3.2, "the_same_with_no_atom_moved_eV": 4.11, "element_as": "rhombohedral Bi (space group R-3m)", "change_of_net_moment_muB": null}, "structure": {"cell": {"a": 14.221, "b": 4.276, "c": 9.644, "beta": 121.12}, "sites": [["Sr", "4i", 0.1212, 0, 0.4098], ["Bi", "4i", 0.3101, 0, 0.8599], ["O", "4i", 0.3119, 0, 0.6419], ["Te", "2a", 0, 0, 0], ["Te", "4i", 0.3726, 0, 0.2793]], "relaxed_in": "r²SCAN+rVV10", "starting_structure": "a calculated one, made by putting other elements into a structure from the Materials Project or the Crystallography Open Database and relaxing it with the learned potential PET-OMat"}, "ground_state": {"method": "r²SCAN+rVV10", "program": "dft", "energy_above_hull_meV_per_atom": 0, "magnetic_order": "none"}, "notes_on_the_results": {"notes": ["Relaxing moves the nearest atom, O, by 0.38 Å outwards. The distances that shorten by 0.4 Å or more, to under 3.6 Å, are 2 Te–Te from 3.91 to 3.37 Å.", "It has no moment in this cell, where both spins share an odd number of electrons equally, though a lone vacancy would have at least one unpaired. The crystal's gap in r²SCAN+rVV10 is 1.05 eV, and the vacancy leaves 3.0 holes in the valence band or near it. Electrons or holes crowd the band of so small a cell, and an estimate of that, 0.16 eV, has been taken off the energy. Even so, the vacancy's energy can lie 0.5 eV from a lone one's.", "Many real oxides, nitrides and halides trap a hole on one or two anions beside a cation's vacancy, and a functional without exact exchange tends to spread it. So such a vacancy's empty levels may lie much deeper in the gap, and nothing here shows that it is a shallow acceptor.", "A learned potential (PET-OMat) gave DFT its first guess, and found no other low minimum by pushing the atoms around this vacancy. From the undistorted crystal, DFT reached the same energy."]}, "run_times": {"this_property": ["The learned potential PET-OMat, relaxations of a supercell with a vacancy (71 atoms, 1 defect position): 31 s on 16 vCPUs (Intel Xeon).", "r²SCAN+rVV10 relaxation in a fixed cell, 3 runs (4 k-points): from 42 s (71 atoms, 8 steps) to 59 s (72 atoms, 5 steps) on 16 vCPUs, summing to 2.6 min.", "r²SCAN+rVV10 single point, 6 runs (71 atoms): from 33 s (4 k-points) to 66 s (12 k-points) on 16 vCPUs, summing to 4.8 min.", "r²SCAN+rVV10 single point, 2 runs (9 atoms): 15 s (32 k-points) and 32 s (96 k-points) on 4 vCPUs (Intel Xeon).", "Together these used 2.1 vCPU-hours.", "Its runs, timed or not, include those on the perfect crystal, but not any shared ones behind its element's energy."]}}